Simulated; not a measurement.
{"material": "TiSb₂ on AlN(000-1)", "family": "contacts to nitride semiconductors", "design": {"semiconductor": "AlN", "face": "(000-1)", "contact": "TiSb2"}, "name": "TiSb₂ on AlN(000-1)", "semiconductor": "AlN", "semiconductor_face": "(000-1)", "contact": "TiSb2", "contact_structure": "relaxed from COD 8100156", "contact_space_group": "I4/mcm", "spin": "none, so any magnetic order is left out", "terminating_element": null, "segregated_element": null, "method": "Periodic cells of alternating semiconductor and contact, each with two interfaces and its own orientation of the contact, which takes the strain. The learned potential PET-MAD chose each cell's endings and arrangement. Our DFT code then relaxed all but the semiconductor's middle in r²SCAN (PAW, 480 eV). A barrier joins r²SCAN's Fermi level to the bulk's HSE06 band edges through the electrostatic potential in that middle, with spin–orbit coupling in the valence edge. It is the named face's, and the interface energy is the mean of that face's and the opposite one's. The interface energy is against the bulk semiconductor and the strained contact, whose strain energy is the learned potential's, at the chemical potentials given, which are in the middle of any range that is left free, and against the pure element for any added atoms. That with no reservoir has each cell at the potentials that favour it least, of those that the two crystals allow. A relaxation has settled once its forces are under 0.12 eV/Å and the next step promises under 0.03 eV, or once they are under 0.35 eV/Å and two steps have gained under 0.03 eV.", "check_against_measurements": {"summary": "This method failed its comparison with measurements on such contacts. Against published electron barriers of 13 contacts on GaN and AlN, it was 1.16 eV off (root mean square), though studies of n-type and p-type layers differ by more than that among themselves. Within one study, the difference between two contacts was 1.00 eV off, which is worse than the 0.42 eV of predicting none. AlGaN₂, BN, most compounds and interface energies are unchecked. That comparison came before the search was made to favour stoichiometric faces, and a rerun of most of its cases was still worse than predicting none. The calculated gaps of GaN and AlN are 3.15 and 5.61 eV, against a measured 3.43 (Liu et al., MRS Proceedings) and 6.02 (Physical Review B 82, 075208, 2010). So these values are this method's, and aren't known to be a real contact's.", "properties": {}}, "notes": ["on this polar face the barrier is rough, as the potential's slope in the semiconductor's middle is followed in a straight line to the face", "every interface is clean and at 0 K; the search lets the outer 3 to 4 Å of each crystal mix, which for a reactive metal can take up most or all of the contact, as that may be only 11 Å thick", "the search is short and can miss the lowest arrangement, and the barriers have no image lowering or band bending", "the k-mesh is shifted to leave out the zone's centre, so states at a band's very edge aren't sampled; a negative barrier means that the Fermi level lies in the band, and its size is rough", "VASP supplied the band edges' small steps from the k-mesh to the true extrema, and the spin–orbit shift", "in choosing the cells, any more or less N than a stoichiometric face has was priced at whichever end of the semiconductor's range of chemical potentials favours it least", "the search could add or remove outer atoms, so the element that meets the contact needn't be the one that usually ends this face"], "caution": "Some of these results are doubtful; see the notes after them.", "electron_barrier_eV": 2.8, "hole_barrier_eV": 2.81, "hse06_band_gap_eV": 5.61, "interface_energy_J_per_m2": 2.1, "interface_energy_with_no_reservoir_J_per_m2": 2.22, "values_are": "means over the cells", "cells_without_a_result": 0, "barrier_standard_error_eV": 0.43, "barrier_standard_error_is": "from these cells' scatter", "chemical_potentials_against_the_elements_eV": {"Al": -1.63, "N": -1.63, "Ti": -0.63, "Sb": -0.32}, "cells": [{"contact_face": "(112)", "contact_strains_percent": [-1.6, -3.1], "area_angstrom2": 50.1, "formula": "Al54N54Sb23Ti13", "electron_barrier_eV": 3.23, "hole_barrier_eV": 2.38, "interface_energy_J_per_m2": 2.07, "rough_electron_barrier_at_the_opposite_face_eV": 1.88, "k_mesh": [6, 4, 1], "largest_force_eV_per_angstrom": 0.153, "relaxation_settled": false, "thickest_mixed_layer_angstrom": 0.0, "contact_atoms": 36, "contact_atoms_over_3.6_angstrom_from_the_semiconductors": 25, "structure_from_the_learned_potential": {"lattice_angstrom": [[4.659, 2.69, 0.0], [-4.659, 8.069, 0.0], [3.53, -1.549, 38.697]], "species": ["Sb", "Sb", "Sb", "Ti", "Ti", "Sb", "Sb", "Sb", "Al", "Al", "Al", "Al", "Al", "Al", "N", "N", "N", "N", "N", "N", "Al", "Al", "Al", "Al", "Al", "Al", "N", "N", "N", "N", "N", "N", "Al", "Al", "Al", "Al", "Al", "Al", "N", "N", "N", "N", "N", "N", "Al", "Al", "Al", "Al", "Al", "Al", "N", "N", "N", "N", "N", "N", "Al", "Al", "Al", "Al", "Al", "Al", "N", "N", "N", "N", "N", "N", "Al", "Al", "Al", "Al", "Al", "Al", "N", "N", "N", "N", "N", "N", "Al", "Al", "Al", "Al", "Al", "Al", "N", "N", "N", "N", "N", "N", "Al", "Al", "Al", "Al", "Al", "Al", "N", "N", "N", "N", "N", "N", "Al", "Al", "Al", "Al", "Al", "Al", "N", "N", "N", "N", "N", "N", "Ti", "Ti", "Ti", "Sb", "Sb", "Sb", "Sb", "Sb", "Sb", "Ti", "Ti", "Sb", "Sb", "Sb", "Ti", "Ti", "Sb", "Sb", "Sb", "Sb", "Ti", "Ti", "Sb", "Sb", "Sb", "Sb", "Ti", "Ti"], "cartesian_positions_angstrom": [[0.837, 2.428, -16.067], [-1.233, 8.252, -15.085], [2.347, 4.935, -14.215], [2.127, 2.193, -13.617], [-0.141, 6.123, -13.62], [-4.402, 8.061, -13.052], [-2.976, 5.596, -13.051], [-0.197, 3.468, -12.512], [4.638, 2.698, -10.335], [1.55, 8.045, -10.334], [0.017, 5.321, -10.261], [1.514, 2.732, -10.26], [-1.49, 2.725, -10.182], [-1.559, 8.065, -9.784], [3.101, 3.592, -9.708], [1.52, 0.922, -9.691], [0.027, 8.981, -9.697], [1.555, 6.267, -9.71], [-1.545, 6.233, -9.693], [0.03, 3.602, -9.496], [3.095, 3.59, -7.752], [1.551, 6.265, -7.753], [0.05, 8.995, -7.739], [1.503, 0.938, -7.728], [-1.542, 6.211, -7.729], [0.01, 3.591, -7.641], [-1.555, 8.067, -7.324], [4.648, 2.699, -7.181], [1.557, 8.054, -7.182], [3.094, 5.372, -7.167], [1.572, 2.691, -7.142], [0.012, 5.393, -7.143], [1.554, 8.062, -5.256], [-1.555, 8.067, -5.288], [3.1, 5.375, -5.248], [0.007, 5.388, -5.237], [-0.005, 0.003, -5.256], [1.564, 2.69, -5.236], [-0.009, 8.96, -4.72], [1.559, 0.887, -4.711], [1.556, 6.28, -4.683], [-1.558, 6.285, -4.711], [3.111, 3.586, -4.683], [0.0, 3.586, -4.698], [0.0, 8.966, -2.781], [1.553, 0.897, -2.781], [1.553, 6.276, -2.781], [-1.553, 6.276, -2.781], [3.106, 3.586, -2.781], [0.0, 3.586, -2.781], [1.553, 8.069, -2.193], [-1.553, 8.069, -2.193], [3.106, 5.38, -2.193], [0.0, 5.38, -2.193], [0.0, 0.0, -2.193], [1.553, 2.69, -2.193], [1.553, 8.069, -0.294], [-1.553, 8.069, -0.294], [3.106, 5.38, -0.294], [0.0, 5.38, -0.294], [0.0, 0.0, -0.294], [1.553, 2.69, -0.294], [0.0, 8.966, 0.294], [1.553, 0.897, 0.294], [1.553, 6.276, 0.294], [-1.553, 6.276, 0.294], [3.106, 3.586, 0.294], [0.0, 3.586, 0.294], [0.0, 8.966, 2.193], [1.553, 0.897, 2.193], [1.553, 6.276, 2.193], [-1.553, 6.276, 2.193], [3.106, 3.586, 2.193], [0.0, 3.586, 2.193], [1.553, 8.069, 2.781], [-1.553, 8.069, 2.781], [3.106, 5.38, 2.781], [0.0, 5.38, 2.781], [0.0, 0.0, 2.781], [1.553, 2.69, 2.781], [1.554, 8.065, 4.676], [-1.548, 8.067, 4.676], [3.103, 5.382, 4.676], [-0.0, 5.379, 4.674], [0.002, 0.0, 4.678], [1.554, 2.694, 4.676], [0.007, 8.961, 5.277], [1.559, 0.899, 5.259], [1.547, 6.272, 5.295], [-1.552, 6.268, 5.282], [3.106, 3.594, 5.277], [-0.006, 3.59, 5.282], [1.557, 0.899, 7.142], [-0.008, 3.586, 7.17], [-1.556, 6.269, 7.17], [3.11, 3.596, 7.171], [0.011, 8.964, 7.171], [1.547, 6.273, 7.189], [0.009, 0.005, 7.729], [1.548, 2.695, 7.746], [-1.551, 8.062, 7.745], [-3.093, 5.367, 7.809], [-1.558, 2.707, 7.809], [-0.012, 5.372, 7.822], [1.585, 2.638, 9.62], [-4.59, 8.107, 9.616], [-1.58, 8.12, 9.619], [-0.057, 5.345, 9.698], [3.103, 5.384, 9.704], [1.557, 8.063, 9.703], [3.138, 3.572, 10.134], [0.004, 8.998, 10.133], [1.566, 0.902, 10.267], [1.5, 6.243, 10.353], [-1.573, 6.327, 10.364], [0.037, 3.54, 10.365], [1.023, 5.964, 12.261], [0.421, 2.926, 12.301], [-1.911, 6.974, 12.303], [3.065, 3.619, 12.315], [0.019, 8.907, 12.315], [-1.532, 4.498, 13.337], [-3.012, 9.02, 14.241], [-0.174, 6.933, 14.959], [1.256, 4.453, 14.963], [-0.663, 2.378, 15.142], [-2.93, 6.312, 15.149], [-0.809, 10.296, 15.692], [-1.845, 4.314, 16.927], [0.852, 2.12, 17.636], [0.373, 8.325, 17.613], [2.74, 4.23, 17.616], [-2.398, 7.743, 17.646], [0.267, 5.533, 18.4], [-0.767, 10.313, 19.39], [-2.764, 5.419, 20.2], [1.419, 3.539, 20.176], [-0.883, 7.525, 20.178], [-1.344, 2.958, 20.206], [-3.346, 8.825, 20.952], [0.286, 5.54, 21.994], [2.952, 3.332, 22.626], [-2.16, 6.814, 22.79], [0.165, 2.787, 22.792]]}, "structure_relaxed_in_r2scan": {"lattice_angstrom": [[4.659, 2.69, 0.0], [-4.659, 8.069, 0.0], [4.674, -0.889, 38.29]], "species": ["Sb", "Sb", "Sb", "Ti", "Ti", "Sb", "Sb", "Sb", "Al", "Al", "Al", "Al", "Al", "Al", "N", "N", "N", "N", "N", "N", "Al", "Al", "Al", "Al", "Al", "Al", "N", "N", "N", "N", "N", "N", "Al", "Al", "Al", "Al", "Al", "Al", "N", "N", "N", "N", "N", "N", "Al", "Al", "Al", "Al", "Al", "Al", "N", "N", "N", "N", "N", "N", "Al", "Al", "Al", "Al", "Al", "Al", "N", "N", "N", "N", "N", "N", "Al", "Al", "Al", "Al", "Al", "Al", "N", "N", "N", "N", "N", "N", "Al", "Al", "Al", "Al", "Al", "Al", "N", "N", "N", "N", "N", "N", "Al", "Al", "Al", "Al", "Al", "Al", "N", "N", "N", "N", "N", "N", "Al", "Al", "Al", "Al", "Al", "Al", "N", "N", "N", "N", "N", "N", "Ti", "Ti", "Ti", "Sb", "Sb", "Sb", "Sb", "Sb", "Sb", "Ti", "Ti", "Sb", "Sb", "Sb", "Ti", "Ti", "Sb", "Sb", "Sb", "Sb", "Ti", "Ti", "Sb", "Sb", "Sb", "Sb", "Ti", "Ti"], "cartesian_positions_angstrom": [[-0.287, 1.768, -15.681], [-2.318, 7.628, -14.815], [1.318, 4.347, -13.731], [1.128, 1.479, -13.162], [-1.262, 5.617, -13.162], [-5.477, 7.442, -12.844], [-4.059, 4.986, -12.845], [-1.108, 2.947, -12.63], [4.635, 2.698, -10.251], [1.548, 8.045, -10.252], [-0.014, 5.371, -10.396], [1.537, 2.682, -10.396], [-1.522, 2.707, -10.073], [-1.533, 8.08, -10.203], [3.088, 3.57, -9.657], [1.553, 0.887, -9.695], [0.01, 8.972, -9.651], [1.531, 6.269, -9.656], [-1.561, 6.28, -9.694], [0.05, 3.616, -9.616], [3.097, 3.572, -7.755], [1.535, 6.274, -7.755], [0.012, 8.973, -7.746], [1.55, 0.903, -7.768], [-1.55, 6.271, -7.767], [0.032, 3.604, -7.744], [-1.549, 8.072, -7.19], [4.662, 2.694, -7.173], [1.558, 8.069, -7.174], [3.11, 5.382, -7.193], [1.56, 2.679, -7.154], [-0.007, 5.39, -7.154], [1.557, 8.071, -5.268], [-1.554, 8.069, -5.272], [3.108, 5.381, -5.276], [-0.0, 5.383, -5.26], [0.004, 0.003, -5.268], [1.556, 2.688, -5.26], [-0.001, 8.966, -4.692], [1.557, 0.895, -4.683], [1.557, 6.279, -4.686], [-1.552, 6.28, -4.683], [3.109, 3.588, -4.686], [0.0, 3.587, -4.685], [0.0, 8.966, -2.781], [1.553, 0.897, -2.781], [1.553, 6.276, -2.781], [-1.553, 6.276, -2.781], [3.106, 3.586, -2.781], [0.0, 3.586, -2.781], [1.553, 8.069, -2.193], [-1.553, 8.069, -2.193], [3.106, 5.38, -2.193], [0.0, 5.38, -2.193], [0.0, 0.0, -2.193], [1.553, 2.69, -2.193], [1.553, 8.069, -0.294], [-1.553, 8.069, -0.294], [3.106, 5.38, -0.294], [0.0, 5.38, -0.294], [0.0, 0.0, -0.294], [1.553, 2.69, -0.294], [0.0, 8.966, 0.294], [1.553, 0.897, 0.294], [1.553, 6.276, 0.294], [-1.553, 6.276, 0.294], [3.106, 3.586, 0.294], [0.0, 3.586, 0.294], [0.0, 8.966, 2.193], [1.553, 0.897, 2.193], [1.553, 6.276, 2.193], [-1.553, 6.276, 2.193], [3.106, 3.586, 2.193], [0.0, 3.586, 2.193], [1.553, 8.069, 2.781], [-1.553, 8.069, 2.781], [3.106, 5.38, 2.781], [0.0, 5.38, 2.781], [0.0, 0.0, 2.781], [1.553, 2.69, 2.781], [1.552, 8.064, 4.684], [-1.549, 8.07, 4.688], [3.103, 5.381, 4.684], [-0.003, 5.379, 4.684], [0.001, 0.002, 4.698], [1.555, 2.691, 4.688], [0.008, 8.96, 5.267], [1.56, 0.899, 5.258], [1.548, 6.271, 5.279], [-1.556, 6.272, 5.262], [3.102, 3.596, 5.267], [-0.003, 3.589, 5.262], [1.556, 0.898, 7.168], [-0.007, 3.58, 7.161], [-1.562, 6.273, 7.16], [3.108, 3.597, 7.185], [0.01, 8.961, 7.184], [1.556, 6.278, 7.19], [0.003, 0.0, 7.709], [1.545, 2.7, 7.73], [-1.549, 8.056, 7.731], [-3.089, 5.372, 7.785], [-1.552, 2.708, 7.785], [-0.012, 5.372, 7.755], [1.565, 2.649, 9.641], [-4.6, 8.103, 9.624], [-1.582, 8.099, 9.641], [-0.069, 5.339, 9.631], [3.099, 5.393, 9.716], [1.561, 8.056, 9.716], [3.131, 3.574, 10.101], [0.002, 8.993, 10.101], [1.564, 0.902, 10.204], [1.477, 6.232, 10.277], [-1.552, 6.306, 10.362], [0.026, 3.572, 10.362], [0.821, 5.853, 12.146], [0.38, 2.942, 12.38], [-1.92, 6.927, 12.38], [2.997, 3.674, 12.291], [0.022, 8.826, 12.291], [-1.713, 4.39, 13.332], [-3.061, 8.991, 14.218], [-0.256, 6.902, 14.932], [1.191, 4.396, 14.933], [-0.726, 2.321, 15.162], [-3.011, 6.28, 15.163], [-0.868, 10.258, 15.695], [-1.878, 4.294, 16.869], [0.811, 2.098, 17.607], [0.326, 8.3, 17.611], [2.693, 4.201, 17.612], [-2.437, 7.722, 17.609], [0.243, 5.519, 18.364], [-0.782, 10.307, 19.381], [-2.777, 5.417, 20.139], [1.408, 3.536, 20.147], [-0.892, 7.52, 20.147], [-1.356, 2.955, 20.139], [-3.352, 8.823, 20.913], [0.296, 5.55, 21.913], [2.956, 3.358, 22.609], [-2.157, 6.841, 22.706], [0.187, 2.78, 22.706]]}}, {"contact_face": "(101)", "contact_strains_percent": [2.0, -3.4], "area_angstrom2": 58.5, "formula": "Al63N63Sb22Ti12", "electron_barrier_eV": 2.36, "hole_barrier_eV": 3.25, "interface_energy_J_per_m2": 2.13, "rough_electron_barrier_at_the_opposite_face_eV": 1.97, "k_mesh": [6, 4, 1], "largest_force_eV_per_angstrom": 0.1, "relaxation_settled": true, "thickest_mixed_layer_angstrom": 0.0, "contact_atoms": 34, "contact_atoms_over_3.6_angstrom_from_the_semiconductors": 24, "structure_from_the_learned_potential": {"lattice_angstrom": [[4.659, 2.69, 0.0], [-7.765, 8.069, 0.0], [-0.906, 1.754, 36.211]], "species": ["Sb", "Sb", "Ti", "Ti", "Sb", "Sb", "Ti", "Sb", "Sb", "Sb", "Sb", "Al", "Al", "Al", "Al", "Al", "Al", "Al", "N", "N", "N", "N", "N", "N", "N", "Al", "Al", "Al", "Al", "Al", "Al", "Al", "N", "N", "N", "N", "N", "N", "N", "Al", "Al", "Al", "Al", "Al", "Al", "Al", "N", "N", "N", "N", "N", "N", "N", "Al", "Al", "Al", "Al", "Al", "Al", "Al", "N", "N", "N", "N", "N", "N", "N", "Al", "Al", "Al", "Al", "Al", "Al", "Al", "N", "N", "N", "N", "N", "N", "N", "Al", "Al", "Al", "Al", "Al", "Al", "Al", "N", "N", "N", "N", "N", "N", "N", "Al", "Al", "Al", "Al", "Al", "Al", "Al", "N", "N", "N", "N", "N", "N", "N", "Al", "Al", "Al", "Al", "Al", "Al", "Al", "N", "N", "N", "N", "N", "N", "N", "Al", "Al", "Al", "Al", "Al", "Al", "Al", "N", "N", "N", "N", "N", "N", "N", "Ti", "Ti", "Ti", "Sb", "Sb", "Sb", "Sb", "Ti", "Ti", "Sb", "Sb", "Sb", "Sb", "Ti", "Ti", "Sb", "Sb", "Sb", "Sb", "Ti", "Ti", "Sb", "Sb"], "cartesian_positions_angstrom": [[-1.0, 5.837, -15.898], [0.477, 0.622, -15.846], [-4.62, 9.523, -15.225], [-3.131, 4.185, -15.166], [-4.6, 6.708, -14.828], [1.98, 4.034, -14.697], [-1.94, 7.634, -14.126], [-1.43, 3.319, -13.012], [1.149, 1.96, -12.955], [-3.463, 9.282, -12.526], [0.224, 6.882, -12.529], [1.559, 2.678, -10.267], [-1.566, 8.074, -10.248], [-1.566, 2.715, -10.248], [-3.185, 5.336, -10.247], [-0.003, 5.413, -10.25], [-4.602, 8.115, -10.2], [-3.079, 10.714, -10.204], [3.122, 3.589, -9.741], [0.01, 3.6, -9.725], [-1.614, 6.262, -9.716], [-4.69, 6.309, -9.683], [-6.197, 8.961, -9.68], [-3.096, 3.567, -9.603], [-3.062, 8.954, -9.533], [3.113, 3.59, -7.761], [0.003, 3.591, -7.763], [-1.57, 6.272, -7.75], [-4.669, 6.282, -7.733], [1.558, 0.898, -7.735], [-3.105, 3.582, -7.71], [-3.092, 8.96, -7.66], [1.559, 2.698, -7.208], [-0.014, 5.375, -7.195], [-1.539, 2.684, -7.191], [-3.115, 5.384, -7.182], [0.0, 0.014, -7.176], [-4.667, 8.068, -7.162], [-1.536, 8.051, -7.159], [-4.664, 8.067, -5.247], [-3.106, 5.381, -5.258], [-1.544, 8.061, -5.247], [-1.547, 2.687, -5.265], [-0.005, 5.375, -5.266], [-0.001, 0.009, -5.255], [1.555, 2.694, -5.27], [1.552, 0.903, -4.692], [-4.657, 6.275, -4.684], [-3.104, 8.967, -4.699], [-3.107, 3.583, -4.704], [-1.553, 6.269, -4.688], [3.103, 3.587, -4.693], [0.002, 3.584, -4.697], [1.553, 0.897, -2.781], [-4.659, 6.276, -2.781], [-3.106, 8.966, -2.781], [-3.106, 3.586, -2.781], [-1.553, 6.276, -2.781], [3.106, 3.586, -2.781], [0.0, 3.586, -2.781], [-4.659, 8.069, -2.193], [-3.106, 5.38, -2.193], [-1.553, 8.069, -2.193], [-1.553, 2.69, -2.193], [0.0, 5.38, -2.193], [0.0, 0.0, -2.193], [1.553, 2.69, -2.193], [-4.659, 8.069, -0.294], [-3.106, 5.38, -0.294], [-1.553, 8.069, -0.294], [-1.553, 2.69, -0.294], [0.0, 5.38, -0.294], [0.0, 0.0, -0.294], [1.553, 2.69, -0.294], [1.553, 0.897, 0.294], [-4.659, 6.276, 0.294], [-3.106, 8.966, 0.294], [-3.106, 3.586, 0.294], [-1.553, 6.276, 0.294], [3.106, 3.586, 0.294], [0.0, 3.586, 0.294], [1.553, 0.897, 2.193], [-4.659, 6.276, 2.193], [-3.106, 8.966, 2.193], [-3.106, 3.586, 2.193], [-1.553, 6.276, 2.193], [3.106, 3.586, 2.193], [0.0, 3.586, 2.193], [-4.659, 8.069, 2.781], [-3.106, 5.38, 2.781], [-1.553, 8.069, 2.781], [-1.553, 2.69, 2.781], [0.0, 5.38, 2.781], [0.0, 0.0, 2.781], [1.553, 2.69, 2.781], [-4.657, 8.07, 4.662], [-3.099, 5.372, 4.674], [-1.548, 8.065, 4.666], [-1.556, 2.694, 4.674], [0.002, 5.381, 4.675], [-0.004, 0.003, 4.665], [1.549, 2.691, 4.674], [1.55, 0.892, 5.274], [-4.652, 6.276, 5.263], [-3.1, 8.967, 5.264], [-3.108, 3.581, 5.311], [-1.55, 6.271, 5.294], [3.101, 3.594, 5.284], [-0.005, 3.59, 5.291], [-4.642, 6.28, 7.132], [-3.091, 8.972, 7.135], [-6.224, 8.945, 7.15], [3.092, 3.6, 7.166], [-1.548, 6.269, 7.182], [-0.008, 3.599, 7.175], [-3.112, 3.577, 7.209], [-4.634, 8.075, 7.741], [-1.526, 8.083, 7.751], [1.542, 2.668, 7.75], [4.623, 2.682, 7.772], [-3.12, 5.381, 7.792], [-1.535, 2.701, 7.836], [-0.012, 5.374, 7.849], [-4.608, 8.133, 9.592], [-1.477, 8.043, 9.607], [1.524, 2.564, 9.59], [4.572, 2.694, 9.648], [-3.114, 5.393, 9.664], [-1.478, 2.732, 9.732], [-0.057, 5.4, 9.765], [-6.247, 8.83, 10.191], [-3.095, 3.577, 10.274], [3.004, 3.606, 10.284], [-2.991, 8.951, 10.313], [-1.636, 6.33, 10.299], [-4.66, 6.386, 10.377], [0.141, 3.592, 10.413], [-6.175, 7.199, 11.705], [1.71, 3.929, 11.813], [-3.153, 7.148, 11.907], [-3.171, 4.114, 12.463], [-4.724, 9.482, 12.724], [-1.088, 6.119, 13.705], [0.415, 0.781, 13.821], [-1.134, 3.236, 14.281], [-2.648, 8.69, 14.349], [-4.619, 6.625, 14.403], [1.57, 3.932, 14.72], [-3.272, 4.406, 15.851], [-4.832, 9.786, 16.015], [-6.747, 7.765, 16.51], [-0.553, 5.078, 16.43], [-2.037, 7.563, 16.923], [-0.514, 2.221, 16.966], [-4.537, 6.997, 18.292], [1.664, 4.287, 18.262], [1.745, 1.434, 18.644], [0.194, 6.789, 18.654], [-3.319, 10.188, 19.338], [-1.712, 4.673, 19.166]]}, "structure_relaxed_in_r2scan": {"lattice_angstrom": [[4.659, 2.69, 0.0], [-7.765, 8.069, 0.0], [-1.015, 1.763, 36.115]], "species": ["Sb", "Sb", "Ti", "Ti", "Sb", "Sb", "Ti", "Sb", "Sb", "Sb", "Sb", "Al", "Al", "Al", "Al", "Al", "Al", "Al", "N", "N", "N", "N", "N", "N", "N", "Al", "Al", "Al", "Al", "Al", "Al", "Al", "N", "N", "N", "N", "N", "N", "N", "Al", "Al", "Al", "Al", "Al", "Al", "Al", "N", "N", "N", "N", "N", "N", "N", "Al", "Al", "Al", "Al", "Al", "Al", "Al", "N", "N", "N", "N", "N", "N", "N", "Al", "Al", "Al", "Al", "Al", "Al", "Al", "N", "N", "N", "N", "N", "N", "N", "Al", "Al", "Al", "Al", "Al", "Al", "Al", "N", "N", "N", "N", "N", "N", "N", "Al", "Al", "Al", "Al", "Al", "Al", "Al", "N", "N", "N", "N", "N", "N", "N", "Al", "Al", "Al", "Al", "Al", "Al", "Al", "N", "N", "N", "N", "N", "N", "N", "Al", "Al", "Al", "Al", "Al", "Al", "Al", "N", "N", "N", "N", "N", "N", "N", "Ti", "Ti", "Ti", "Sb", "Sb", "Sb", "Sb", "Ti", "Ti", "Sb", "Sb", "Sb", "Sb", "Ti", "Ti", "Sb", "Sb", "Sb", "Sb", "Ti", "Ti", "Sb", "Sb"], "cartesian_positions_angstrom": [[-0.957, 5.846, -15.878], [0.576, 0.612, -15.845], [-4.519, 9.477, -15.238], [-3.078, 4.171, -15.146], [-4.523, 6.685, -14.851], [2.049, 3.993, -14.798], [-1.871, 7.663, -14.096], [-1.416, 3.259, -12.991], [1.184, 2.072, -12.95], [-3.444, 9.236, -12.515], [0.28, 6.901, -12.522], [1.56, 2.684, -10.305], [-1.581, 8.075, -10.306], [-1.566, 2.714, -10.277], [-3.188, 5.335, -10.276], [-0.004, 5.417, -10.278], [-4.604, 8.11, -10.24], [-3.08, 10.701, -10.24], [3.127, 3.588, -9.728], [0.009, 3.604, -9.712], [-1.615, 6.264, -9.717], [-4.696, 6.302, -9.686], [-6.2, 8.961, -9.683], [-3.098, 3.568, -9.601], [-3.072, 8.948, -9.531], [3.114, 3.589, -7.788], [0.003, 3.592, -7.788], [-1.573, 6.274, -7.783], [-4.675, 6.283, -7.763], [1.557, 0.895, -7.766], [-3.106, 3.582, -7.731], [-3.095, 8.958, -7.683], [1.559, 2.697, -7.199], [-0.017, 5.377, -7.185], [-1.54, 2.684, -7.181], [-3.118, 5.386, -7.177], [0.0, 0.014, -7.166], [-4.67, 8.066, -7.152], [-1.539, 8.051, -7.151], [-4.666, 8.067, -5.258], [-3.109, 5.382, -5.272], [-1.545, 8.061, -5.258], [-1.548, 2.687, -5.276], [-0.007, 5.376, -5.278], [-0.002, 0.009, -5.265], [1.554, 2.694, -5.283], [1.551, 0.904, -4.681], [-4.658, 6.275, -4.674], [-3.105, 8.967, -4.686], [-3.108, 3.584, -4.693], [-1.554, 6.27, -4.677], [3.103, 3.587, -4.682], [0.002, 3.585, -4.687], [1.553, 0.897, -2.781], [-4.659, 6.276, -2.781], [-3.106, 8.966, -2.781], [-3.106, 3.586, -2.781], [-1.553, 6.276, -2.781], [3.106, 3.586, -2.781], [0.0, 3.586, -2.781], [-4.659, 8.069, -2.193], [-3.106, 5.38, -2.193], [-1.553, 8.069, -2.193], [-1.553, 2.69, -2.193], [0.0, 5.38, -2.193], [0.0, 0.0, -2.193], [1.553, 2.69, -2.193], [-4.659, 8.069, -0.294], [-3.106, 5.38, -0.294], [-1.553, 8.069, -0.294], [-1.553, 2.69, -0.294], [0.0, 5.38, -0.294], [0.0, 0.0, -0.294], [1.553, 2.69, -0.294], [1.553, 0.897, 0.294], [-4.659, 6.276, 0.294], [-3.106, 8.966, 0.294], [-3.106, 3.586, 0.294], [-1.553, 6.276, 0.294], [3.106, 3.586, 0.294], [0.0, 3.586, 0.294], [1.553, 0.897, 2.193], [-4.659, 6.276, 2.193], [-3.106, 8.966, 2.193], [-3.106, 3.586, 2.193], [-1.553, 6.276, 2.193], [3.106, 3.586, 2.193], [0.0, 3.586, 2.193], [-4.659, 8.069, 2.781], [-3.106, 5.38, 2.781], [-1.553, 8.069, 2.781], [-1.553, 2.69, 2.781], [0.0, 5.38, 2.781], [0.0, 0.0, 2.781], [1.553, 2.69, 2.781], [-4.659, 8.071, 4.676], [-3.099, 5.372, 4.685], [-1.55, 8.065, 4.679], [-1.557, 2.694, 4.686], [0.002, 5.381, 4.689], [-0.005, 0.004, 4.678], [1.549, 2.691, 4.688], [1.549, 0.892, 5.265], [-4.652, 6.276, 5.245], [-3.102, 8.969, 5.25], [-3.106, 3.582, 5.296], [-1.552, 6.273, 5.278], [3.102, 3.593, 5.272], [-0.004, 3.589, 5.274], [-4.643, 6.279, 7.132], [-3.092, 8.976, 7.141], [-6.227, 8.947, 7.166], [3.095, 3.6, 7.176], [-1.551, 6.269, 7.189], [-0.004, 3.598, 7.178], [-3.11, 3.576, 7.219], [-4.637, 8.073, 7.708], [-1.529, 8.086, 7.715], [1.545, 2.674, 7.73], [4.625, 2.682, 7.755], [-3.124, 5.382, 7.76], [-1.53, 2.697, 7.805], [-0.012, 5.373, 7.802], [-4.617, 8.129, 9.579], [-1.492, 8.052, 9.596], [1.524, 2.582, 9.601], [4.584, 2.688, 9.668], [-3.119, 5.388, 9.666], [-1.473, 2.741, 9.737], [-0.053, 5.402, 9.748], [-6.24, 8.851, 10.148], [-3.098, 3.578, 10.218], [3.014, 3.608, 10.261], [-3.014, 8.938, 10.255], [-1.631, 6.328, 10.229], [-4.669, 6.374, 10.313], [0.134, 3.607, 10.361], [-6.081, 7.195, 11.73], [1.734, 3.98, 11.829], [-3.186, 7.191, 11.875], [-3.123, 4.175, 12.482], [-4.757, 9.522, 12.661], [-1.039, 6.088, 13.65], [0.394, 0.793, 13.757], [-1.094, 3.275, 14.238], [-2.641, 8.715, 14.26], [-4.613, 6.679, 14.41], [1.594, 3.98, 14.678], [-3.245, 4.421, 15.781], [-4.82, 9.796, 15.914], [-6.736, 7.757, 16.42], [-0.535, 5.081, 16.382], [-2.019, 7.547, 16.834], [-0.493, 2.2, 16.882], [-4.524, 6.977, 18.214], [1.668, 4.264, 18.166], [1.72, 1.407, 18.547], [0.159, 6.783, 18.593], [-3.334, 10.162, 19.208], [-1.737, 4.677, 19.038]]}}], "notes_on_the_results": {"notes": ["the relaxation of cell 1 stopped before it had settled, so those values aren't a fully relaxed interface's", "the search could add or remove atoms at the chemical potentials given, as if from a reservoir, and the interface energy includes what that gained; had the two crystals been their only source, with pure elements left over, the same cells would give 2.22 J/m², or less if those elements reacted in turn"]}, "run_times": ["structure search with the learned potential PET-MAD, 2 runs (144 to 160 atoms): 779 to 1,059 s each on 16 vCPUs (AMD EPYC).", "r²SCAN relaxation in our DFT code, 2 runs (144 to 160 atoms): 248 to 593 s each on 16 vCPUs (AMD EPYC).", "r²SCAN single point in our DFT code (144 atoms): 671 s on 16 vCPUs (AMD EPYC).", "r²SCAN single point in our DFT code (160 atoms): 163 s on 16 vCPUs (AMD EPYC)."]}